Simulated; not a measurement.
{"formula": "C8H4N4S2", "space_group": "P2_1/c", "property": "refractive index and optical absorption", "method": {"name": "r²SCAN+rVV10 by independent particles, moved to HSE06's gap, without excitons, local fields, phonons or spin–orbit coupling", "program": "dft", "known_error": "In our tests on three crystals of molecules or rare-gas atoms the refractive index was 6 to 9% too high, partly because their relaxed cells are denser than the measured ones."}, "notes": ["Local fields, which are strong in a molecule or a molecular ion, would lower the index most along its bonds, and can halve the birefringence.", "The onsets rest on HSE06's gap, which is too narrow in such crystals, and leave out excitons, which lower a real edge and so take back much of that error, or reverse it. In our two tests, that gap lay 0.3 and 0.4 eV above the measured edge of absorption."], "caution": "The crystal's structure or ground state is in some doubt; see the notes after the results.", "structure": {"cell": {"a": 3.836, "b": 7.757, "c": 14.121, "beta": 98.11}, "sites": [["C", "4e", 0.089, 0.1487, 0.184], ["C", "4e", 0.1021, 0.1074, 0.5943], ["C", "4e", 0.1194, 0.6878, 0.9806], ["C", "4e", 0.1375, 0.5715, 0.3888], ["H", "4e", 0.1796, 0.0811, 0.25], ["H", "4e", 0.2404, 0.0574, 0.8821], ["N", "4e", 0.2043, 0.1903, 0.6757], ["N", "4e", 0.2406, 0.6545, 0.4706], ["S", "4e", 0.2713, 0.6034, 0.0946]], "relaxed_in": "r²SCAN+rVV10", "starting_structure": "a measured one from the Crystallography Open Database"}, "values": {"refractive_index_at_long_wavelengths": 2.02, "electronic_permittivity": 4.08, "refractive_index_at_589_nm": 2.14, "refractive_index_at_589_nm_by_polarisation": {"at 15° from a": 1.76, "at 23° from c": 2.24, "along b": 2.38}, "birefringence_at_long_wavelengths": 0.506, "birefringence_at_589_nm": 0.617, "abbe_number": null, "onset_of_direct_absorption_at_1_per_μm_eV": 2.92, "onset_above_band_gap_eV": 0.23, "onset_of_direct_absorption_at_10_per_μm_eV": 3.23, "direct_absorption_at_589_nm_per_μm": 0, "efficiency_of_an_ideal_solar_cell_0.5_μm_thick_by_direct_absorption_percent": 5.6}, "ground_state": {"method": "r²SCAN+rVV10", "program": "dft", "energy_above_hull_meV_per_atom": 298, "magnetic_order": "none"}, "notes_on_the_results": {"notes": ["Every transition is moved up by 0.74 eV, which makes the least direct gap 2.69 eV, as in HSE06. That is also its band gap.", "The transition across r²SCAN+rVV10's least direct gap, at Γ, is forbidden or nearly so: its Kane energy 2|p|²/m is under 0.01 eV. The first transition at that point whose mean Kane energy is 1 eV or more lies 1.76 eV higher.", "Some polarisation reaches 1 per μm at 2.88 eV, and at 3.02 eV all of them do, a spread of 0.15 eV. The first polarisation lies along b and the last at 4° from c, 90° apart.", "Up to 10 eV, the mean ε₂, smoothed by 0.1 eV, has peaks of 5.1 at 3.7 eV, 5.3 at 5.4 eV and 3.8 at 7.9 eV.", "The mean index rises by 0.1281 from 656 to 486 nm, for an Abbe number of 8.9, which doesn't count, since the crystal absorbs at or near those wavelengths.", "Sunlight (AM1.5G) offers 4.1 mA/cm² above the band gap of 2.69 eV, of which a film 500 nm thick on a mirror, with no reflection at its front, absorbs 2.6. With only the radiative loss of a perfect absorber with that gap, a film's efficiency would be 5.6%.", "The remaining notes are on the crystal's structure and ground state.", "In our tests on crystals of molecules, so narrow a gap in r²SCAN+rVV10 was typically 25 to 40% narrower than HSE06's, which may itself be too narrow."]}, "run_times": {"this_property": ["HSE06 single point with band energies (36 atoms, 30 k-points, bands at 5 k-points): 17 s on 16 vCPUs (AMD EPYC).", "r²SCAN+rVV10 single point with independent-particle optics (36 atoms, 42 k-points, 164 bands, k·p interpolation between the k-points): 18 s on 16 vCPUs (Intel Xeon).", "r²SCAN+rVV10 single point with independent-particle optics (36 atoms, 42 k-points, 1 k-point for the optics, 49 empty bands): 12 s on 16 vCPUs (Intel Xeon).", "Together these used 13 vCPU-minutes."]}}